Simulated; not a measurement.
{"formula": "Na3LiCrSbO6", "space_group": "C2", "property": "magnetic ground state among collinear orders", "method": {"name": "r²SCAN+U (U = 1 eV on Cr)", "program": "dft", "known_error": "On oxides and halides with a U in our tests, it told rightly whether a magnet has a net moment or is an antiferromagnet in 158 of 184, missed measured ordered moments by 0.3 μB on average, and gave an order to 10 of 11 that really have none. Its competing phases and elements may have used any of our builds. Put on one zero, their energies agreed within 0.13 meV per atom in nine of ten, but about one magnetic run in fifty ended in another state."}, "notes": ["The moments are spins alone, and a site's is that within a sphere whose radius is about 0.4 of its atom's shortest bond.", "The values with spin–orbit coupling rest on a further run, with no atom moved and the spins started along c. All the others leave it out.", "In our tests on oxides, the gap in r²SCAN with a U missed measured ones by 0.5 eV on average, and was about as often too wide as too narrow."], "caution": "Some of these results are doubtful; see the notes after them.", "values": {"magnetic_order": "antiferromagnetic", "kind_of_order_is_decided_in_this_method": true, "net_moment_μB_per_formula_unit": 0.0, "site_moments_μB": {"Cr": [2.47, -2.47]}, "with_spin_orbit": {"sizes_of_spin_moments_μB": {"Cr": 2.47}}, "without_it_on_the_same_k_points": {"sizes_of_spin_moments_μB": {"Cr": 2.47}}, "list_of_orders": [{"order": "the ground state's order (spins opposed in 2/3 of the Cr–Cr pairs at 5.27 Å, none at 5.61 Å and all at 6.39 Å)", "energy_meV_per_magnetic_atom": -3.4}, {"order": "spins opposed in 2/3 of the Cr–Cr pairs at 5.27 Å, all at 5.61 Å and none at 6.39 Å", "energy_meV_per_magnetic_atom": -3.3}, {"order": "spins opposed in 2/3 of the Cr–Cr pairs at 5.27 Å, all at 5.61 Å and all at 6.39 Å", "energy_meV_per_magnetic_atom": -3.3}, {"order": "spins opposed in 2/3 of the Cr–Cr pairs at 5.27 Å, none at 5.61 Å and none at 6.39 Å", "energy_meV_per_magnetic_atom": -3.2}, {"order": "parallel spins", "energy_meV_per_magnetic_atom": 0}]}, "structure": {"cell": {"a": 5.267, "b": 9.122, "c": 5.613, "beta": 108.19}, "sites": [["Na", "2a", 0, 0, 0], ["Na", "2a", 0, 0.3152, 0], ["Na", "2a", 0, 0.6654, 0], ["Li", "2b", 0, 0.1591, 0.5], ["Cr", "2b", 0, 0.8268, 0.5], ["Sb", "2b", 0, 0.4925, 0.5], ["O", "4c", 0.2123, 0.6581, 0.7031], ["O", "4c", 0.2443, 0.3385, 0.7043], ["O", "4c", 0.249, 0.982, 0.7045]], "relaxed_in": "r²SCAN+U (U = 1 eV on Cr)", "starting_structure": "a calculated one from the Open Quantum Materials Database"}, "ground_state": {"method": "r²SCAN+U", "program": "dft", "energy_above_hull_meV_per_atom": 0}, "notes_on_the_results": {"notes": ["By their coarse meshes of k-points, the list's energies can be several meV off.", "Spins are opposed in 2/3 of the Cr–Cr pairs at 5.27 Å and in none at 5.61 Å. The spins form alternating (110) layers, 4.4 Å apart.", "This is the lowest state found from seven collinear starts. The list's distances and energies, per Cr, are from rougher runs with fewer k-points, on the structure relaxed from parallel spins. With the full k-points, and relaxed only where that promised a gain, this state lies 3.4 meV per Cr below parallel spins. Relaxing this order promised next to no gain, so its structure is the one to which the parallel start relaxed. The list leaves out further states, from 0.0 up."]}}